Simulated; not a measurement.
{"formula": "NH4K5Zn4Sn5S17", "space_group": "I-4m2", "property": "refractive index and optical absorption", "method": {"name": "r²SCAN+rVV10 by independent particles, moved to HSE06's gap, without excitons, local fields, phonons or spin–orbit coupling", "program": "dft", "known_error": "In our tests on 54 crystals with direct gaps over 1.2 eV, it missed the refractive index measured below the gap by 3% on average, while Abbe numbers were about a quarter too high, and absorption near the edge was often only half the measured."}, "notes": ["The onsets share the error of HSE06's gap. In our tests on 150 semiconductors to which it gave 1 to 4 eV, HSE06 missed the measured gap by 0.3 eV on average, and was up to about 1 eV too narrow in ionic ones.", "The remaining notes are on the crystal's structure and ground state.", "The gap in r²SCAN+rVV10 is typically 20 to 30% too narrow, by our tests."], "structure": {"cell": {"a": 13.813, "c": 9.343}, "sites": [["K", "2a", 0, 0, 0], ["K", "8g", 0.2636, 0.2636, 0], ["Zn", "8i", 0.1386, 0, 0.3583], ["Sn", "2c", 0, 0.5, 0.25], ["Sn", "8i", 0.224, 0, 0.7285], ["N", "2d", 0, 0.5, 0.75], ["H", "8i", 0.44, 0, 0.1855], ["S", "2b", 0, 0, 0.5], ["S", "8i", 0.2825, 0, 0.4886], ["S", "8i", 0.3585, 0, 0.9022], ["S", "16j", 0.1363, 0.1428, 0.7872]], "relaxed_in": "r²SCAN+rVV10", "starting_structure": "a measured one from the Crystallography Open Database"}, "values": {"refractive_index_at_long_wavelengths": 2.08, "electronic_permittivity": 4.32, "refractive_index_at_589_nm": 2.18, "refractive_index_at_589_nm_by_polarisation": {"across c": 2.18, "along c": 2.17}, "birefringence_at_long_wavelengths": 0.004, "birefringence_at_589_nm": 0.011, "abbe_number": null, "onset_of_direct_absorption_at_1_per_μm_eV": 2.78, "onset_above_band_gap_eV": 0.19, "onset_of_direct_absorption_at_10_per_μm_eV": 3.61, "direct_absorption_at_589_nm_per_μm": 0, "efficiency_of_an_ideal_solar_cell_0.5_μm_thick_by_direct_absorption_percent": 6.8}, "ground_state": {"method": "r²SCAN+rVV10", "program": "dft", "energy_above_hull_meV_per_atom": 17, "magnetic_order": "none"}, "notes_on_the_results": {"notes": ["Every transition is moved up by 0.71 eV, which makes the least direct gap 2.66 eV, as in HSE06. The band gap in HSE06 is 2.59 eV, and without phonons nothing is absorbed between the two.", "The transition across r²SCAN+rVV10's least direct gap, at Γ, is forbidden or nearly so: its Kane energy 2|p|²/m is under 0.01 eV. The first transition at that point whose mean Kane energy is 1 eV or more lies 0.10 eV higher.", "The polarisations' onsets lie close together: their spread, from where one reaches 1 per μm to where all do, is 0.03 eV.", "Up to 10 eV, the mean ε₂, smoothed by 0.1 eV, has peaks of 1.1 at 3.6 eV and 7.5 at 6.7 eV.", "The mean index rises by 0.0966 from 656 to 486 nm, for an Abbe number of 12.2, which doesn't count, since the crystal absorbs at or near those wavelengths.", "Sunlight (AM1.5G) offers 5.1 mA/cm² above the band gap of 2.59 eV, of which a film 500 nm thick on a mirror, with no reflection at its front, absorbs 3.2 by direct transitions. With only the radiative loss of a perfect absorber with that gap, a film's efficiency would be 6.8%."]}, "run_times": {"this_property": ["HSE06 single point with band energies (36 atoms, 3×3×3 k-mesh, bands at 6 k-points): 1.8 min on 32 vCPUs (AMD EPYC).", "r²SCAN+rVV10 single point with independent-particle optics (36 atoms, 3×3×3 k-mesh, 299 bands, k·p interpolation between the k-points): 64 s on 16 vCPUs (AMD EPYC).", "r²SCAN+rVV10 single point with independent-particle optics (36 atoms, 3×3×3 k-mesh, 1 k-point for the optics, 62 empty bands): 46 s on 16 vCPUs (AMD EPYC).", "Together these used 87 vCPU-minutes."]}}